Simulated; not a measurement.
{"formula": "Y2MgAu3", "space_group": "P-3m1", "property": "Mössbauer parameters", "of": {"nucleus": "197Au"}, "method": {"name": "r²SCAN", "program": "dft", "known_error": "Those of linear gold(I) were 11 to 38% too small, and those of square-planar gold(III) up to 1.9 mm/s off, most of all where the measured one is near zero."}, "notes": ["Spin–orbit coupling is left out, which can move the gradients at and beside Au. In our tests it moved some heavy elements' by next to nothing, and Bi's in Bi₂Se₃ by over half.", "The line was fitted to shifts from −1.47 to +2.45 mm/s, so one outside that range may be further off."], "caution": "Some of these results are doubtful; see the notes after them.", "values": {"sites": {"Au1": {"isomer_shift_mm_per_s": null, "quadrupole_splitting_mm_per_s": 0.08}, "Au2": {"isomer_shift_mm_per_s": null, "quadrupole_splitting_mm_per_s": 0.08}, "Au3": {"isomer_shift_mm_per_s": null, "quadrupole_splitting_mm_per_s": -0.58, "Vzz_1e21_V_per_m2": -5.49, "asymmetry": 0, "Vzz_axis": "along c (along its bonds to Mg and Y)"}}}, "structure": {"cell": {"a": 4.951, "c": 12.132}, "sites": [["Y", "1a", 0, 0, 0], ["Y", "1b", 0, 0, 0.5], ["Y", "2d", "1/3", "2/3", 0.181], ["Mg", "2d", "1/3", "2/3", 0.664], ["Au", "2c", 0, 0, 0.2511], ["Au", "2d", "1/3", "2/3", 0.4267], ["Au", "2d", "1/3", "2/3", 0.9222]], "relaxed_in": "r²SCAN", "starting_structure": "a calculated one from the Alexandria database"}, "ground_state": {"method": "r²SCAN", "program": "dft", "energy_above_hull_meV_per_atom": 25, "magnetic_order": "none"}, "notes_on_the_results": {"notes": ["The parameters are for atoms at rest. Velocities are for the γ ray of 77.3 keV. The splitting has the sign of eQVzz, for the ground level's tabulated quadrupole moment Q of +547 mb (Stone, IAEA, INDC(NDS)-0833, 2021). A site's number counts its element's sites in the structure's order.", "At Au1 the isomer shift comes out as +6.26 mm/s.", "At Au1, a coarser mesh of k-points changes the quadrupole splitting by 0.08 mm/s.", "So its gradient, in 10²¹ V/m², isn't given as a value: Vzz = +0.78 along c (towards a neighbouring Y) and η = 0.", "At Au2 the isomer shift comes out as +5.58 mm/s.", "At Au2, a coarser mesh of k-points changes the quadrupole splitting by 0.03 mm/s.", "So its gradient, in 10²¹ V/m², isn't given as a value: Vzz = +0.78 along c (along its bonds to Mg and Y) and η = 0.", "At Au3 the isomer shift comes out as +5.98 mm/s.", "By Löwdin's projections in the DFT code, Au1's d orbitals hold 9.65 electrons, and dxy + dx²−y² − (dxz + dyz)/2 − dz² is +0.01, with z along the axis of Vzz; Au2's d orbitals hold 9.68 electrons, and dxy + dx²−y² − (dxz + dyz)/2 − dz² is 0.00, with z along the axis of Vzz; Au3's d orbitals hold 9.62 electrons, and dxy + dx²−y² − (dxz + dyz)/2 − dz² is −0.01, with z along the axis of Vzz. These counts move charge from anions to cations, so they compare only between sites with like neighbours, and to about 0.03 electron. A positive imbalance makes Vzz more positive, but uneven p orbitals, which aren't counted, often outweigh it.", "The isomer shift is against a source in Pt, from the density at the nucleus by a straight line that is fitted to the measured shifts of 12 sites. It misses those by nearly a fifth of their range, so the shift isn't given as a value."]}, "run_times": {"this_property": ["r²SCAN single point with electric field gradients (12 atoms, 882 k-points): 2.2 min on 4 vCPUs (Intel Xeon).", "r²SCAN single point with electric field gradients on a coarser k-mesh as a check (12 atoms, 400 k-points): 27 s on 4 vCPUs (Intel Xeon).", "r²SCAN single point (12 atoms, 400 k-points): 30 s on 4 vCPUs (AMD EPYC).", "Together these used 13 vCPU-minutes."]}}